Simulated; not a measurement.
{"formula": "La6MgCo3", "space_group": "Cmc2_1", "property": "plasma frequency and Fermi velocity", "method": {"name": "r²SCAN", "program": "The DFT code and BoltzTraP2 26.3.1", "known_error": "In our tests on 28 metals, its plasma frequencies missed the measured ones by 13% in the median and were mostly too high, most of all in the magnets Fe and FeSn, at 1.7 and 2.6 times the measured."}, "notes": ["BoltzTraP2 interpolated the bands from 1215 irreducible k-points. The sums over the Fermi surface are at 300 K, without spin–orbit coupling. The plasma frequency is Drude's, unscreened. All electrons are taken to have one mean free path λ, which isn't calculated. Correlations that make electrons heavier are left out.", "The remaining notes are on the crystal's structure and ground state.", "r²SCAN puts the magnetic metals Cr, Fe and Co too low in energy beside many of their compounds, so one that has been made can seem unstable, most of all where that element is among its competing phases."], "caution": "The crystal's structure or ground state is in some doubt; see the notes after the results.", "structure": {"cell": {"a": 11.265, "b": 13.646, "c": 7.14}, "sites": [["La", "4a", 0, 0.0275, 0], ["La", "4a", 0, 0.2368, 0.2858], ["La", "8b", 0.1563, 0.468, 0.4795], ["La", "8b", 0.2317, 0.1878, 0.5869], ["Mg", "4a", 0, 0.3227, 0.82], ["Co", "4a", 0, 0.3997, 0.1775], ["Co", "8b", 0.1928, 0.1105, 0.2917]], "relaxed_in": "r²SCAN", "starting_structure": "a calculated one from the Alexandria database"}, "values": {"plasma_frequency_eV": 1.43, "rms_fermi_velocity_1e5_m_per_s": 1.71, "resistivity_times_mean_free_path_1e-16_ohm_m2": 44.1, "lowest_plasma_frequency_eV": 1.2, "highest_plasma_frequency_eV": 1.71, "resistivity_times_mean_free_path_along_best_axis_1e-16_ohm_m2": 31.9, "resistivity_times_mean_free_path_along_worst_axis_1e-16_ohm_m2": 60.7}, "ground_state": {"method": "r²SCAN", "program": "dft", "energy_above_hull_meV_per_atom": 120, "magnetic_order": "none"}, "notes_on_the_results": {"notes": ["The plasma frequency is 1.71 eV along c, 1.35 along b and 1.20 along a, with a root mean square of 1.43. On their own k-mesh, these sums have 0.74 states per eV and atom at the Fermi level.", "The resistivity times λ is 31.9 × 10⁻¹⁶ Ω m² along c, 49.7 along b and 60.7 along a, with a harmonic mean of 44.1.", "The remaining notes are on the crystal's structure and ground state.", "The crystal's relaxation moved far from the starting structure."]}, "run_times": {"this_property": ["r²SCAN single point with band energies, 10 runs (20 atoms, 90 k-points): from 52 s (bands at 33 k-points) to 6.8 min (bands at 320 k-points) on 16 vCPUs (Intel Xeon), summing to 44 min.", "BoltzTraP2, band interpolation and Boltzmann transport, 5 runs (20 atoms, 12 bands): from 3 s (185 irreducible k-points) to 11 s (1,215 irreducible k-points) on 4 vCPUs (AMD EPYC), summing to 26 s.", "Together these used 12 vCPU-hours."]}}